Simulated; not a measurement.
{"material": "amorphous Mg₁O₀.₈₆N₀.₁ on monolayer WS₂", "family": "amorphous insulators on monolayer channels", "design": {"channel": "WS2", "host": "Mg", "guest": null, "share": 0.2, "nitrogen": 0.1}, "what": "one periodic stack of amorphous Mg₁O₀.₈₆N₀.₁ and monolayer WS₂, with two interfaces", "formula": "Mg76W12H8N8O68S24", "method": "A stack is periodic, with one perfect trigonal prismatic sheet of 12 formula units between the two faces of a film of the insulator. The film was melted and quenched alone by the learned potential PET-MAD, with every mass set to 25 u, and four hydrogens on each face, which extra anions balance (two H₂O in an oxide). Restraints kept it within 21 Å, the anions apart, and each hydrogen on an anion near its face. That potential, with D3's dispersion, laid the sheet on the film and set the stack's height. Then r²SCAN+rVV10 relaxed its atoms for up to about eight steps at Γ, and r²SCAN at one other k-point lined up the sheet and the film's middle by the potentials at their atoms. The insulator's edges are medians over 6 cells of the glass alone, which PET-MAD quenched and r²SCAN relaxed. They are from PBE0 with 1/ε∞ of exact exchange, in one snapshot of PET-MAD's zero-point and 300 K vibrations. The sheet is cut from the 2H crystal, as r²SCAN+rVV10 relaxes that. Its edges are the free sheet's in HSE06, each moved as spin–orbit coupling moves r²SCAN's. The code is our DFT code, but for the crystal, the spin–orbit shifts and the glass's ε∞, which are VASP's.", "check_against_measurements": {"summary": "This method failed its check, against 20 barriers for holes by photoemission on MoS₂ and WS₂ of one or more layers. A change of insulator was 1.31 eV off (root mean square), where 0.5 was allowed and predicting no change gives 1.28. The values were 1.0 eV off, and the worst, one each of TiO₂ and ZnO, 2.5 eV. Three changes of channel on silica were 0.95 eV off, against 0.57. Six conduction edges by internal photoemission were from 0.4 eV too low to 1.4 eV too high. These figures are from before hydrogen was tethered to the anions in the melt. The channel's gap, which the barrier for electrons subtracts, is unchecked, as are the density, the permittivity and the bonds.", "properties": {}}, "caveats": ["The barriers rest on the dipoles of the film's faces, which the potential and the assumed amount of hydrogen set, and the standard errors leave that out. The potential feels no long-range field, and nothing keeps a film unpolarised. So a stack's barriers are for the film's middle, between faces whose own can differ by 2 eV. An insulator that is grown on a sheet may meet it quite differently, and its screening of the sheet's gap isn't included.", "A stack has a gap if r²SCAN gives it over 0.3 eV at its one k-point. The others are averaged in, and the mean is unsound if they are the majority.", "By our own rule, a cell is partly crystallised if its cations' strongest Bragg peak is over half a perfect crystal's. Glassy ones have 0.15 to 0.4 of it, and some lie between.", "The hybrid's gaps of these glasses can miss those of real films by about 2 eV either way. Silica's is 9.9 eV against a measured 8.9 (Afanas'ev and Stesmans, 2000).", "The quick quench leaves defects in some films, such as molecules of water, or silicon with under four anions."], "this_stack": {"electron_barrier_ev": 2.24, "hole_barrier_ev": -0.146, "r2scan_gap_at_one_k_point_ev": 0.388}, "mean_of_all_stacks": {"electron_barrier_ev": 2.098, "hole_barrier_ev": -0.003, "percent_with_a_gap": 56.25}, "partly_crystallised": false, "strongest_bragg_peak_of_the_cations": 0.177, "closest_pair_across_without_hydrogen": {"atoms": "S–O", "angstrom": 2.83}, "hydrogens_on_no_anion": 0, "oxygens_with_two_or_more_hydrogens": 0, "quench_ps": 15.3, "structure_from_learned_potential": {"lattice_angstrom": [[10.97, 0.0, 0.0], [-5.485, 9.5, 0.0], [0.0, 0.0, 25.999]], "sites_fractional": [["W", 0.1335, 0.6373, 0.0584], ["S", 0.803, 0.3068, 0.9977], ["S", 0.8036, 0.3056, 0.1172], ["W", 0.3003, 0.9725, 0.0571], ["S", 0.9683, 0.6398, 0.9985], ["S", 0.9697, 0.6391, 0.1191], ["W", 0.1357, 0.1394, 0.0591], ["S", 0.8017, 0.8049, 0.9992], ["S", 0.8026, 0.8073, 0.1198], ["W", 0.3028, 0.4728, 0.0596], ["S", 0.9699, 0.1389, 0.9981], ["S", 0.9692, 0.1403, 0.1184], ["W", 0.4694, 0.8056, 0.0582], ["S", 0.1379, 0.473, 0.9982], ["S", 0.1348, 0.4728, 0.1189], ["W", 0.4691, 0.306, 0.0593], ["S", 0.1338, 0.9727, 0.9981], ["S", 0.1362, 0.9724, 0.1186], ["W", 0.6358, 0.6388, 0.0599], ["S", 0.3036, 0.3064, 0.9995], ["S", 0.302, 0.3053, 0.1202], ["W", 0.8036, 0.973, 0.0586], ["S", 0.4698, 0.6384, 0.9991], ["S", 0.4688, 0.6409, 0.1193], ["W", 0.6355, 0.1393, 0.0571], ["S", 0.3007, 0.8038, 0.9988], ["S", 0.3005, 0.8067, 0.1168], ["W", 0.8027, 0.4731, 0.0587], ["S", 0.4687, 0.1406, 0.9975], ["S", 0.4655, 0.1353, 0.1164], ["W", 0.9686, 0.8054, 0.0591], ["S", 0.6352, 0.4729, 0.9992], ["S", 0.6363, 0.4703, 0.1199], ["W", 0.9704, 0.3061, 0.0579], ["S", 0.6375, 0.9721, 0.9982], ["S", 0.6357, 0.9741, 0.117], ["Mg", 0.187, 0.0508, 0.8179], ["O", 0.4534, 0.8391, 0.2156], ["O", 0.0457, 0.5388, 0.5688], ["O", 0.61, 0.674, 0.5016], ["Mg", 0.0488, 0.1791, 0.3335], ["Mg", 0.5757, 0.471, 0.521], ["Mg", 0.0207, 0.7008, 0.5866], ["Mg", 0.3608, 0.8865, 0.4431], ["Mg", 0.9271, 0.4694, 0.842], ["N", 0.1709, 0.4261, 0.4893], ["O", 0.6031, 0.18, 0.2114], ["Mg", 0.0033, 0.8369, 0.3468], ["O", 0.5222, 0.0732, 0.5383], ["O", 0.2058, 0.973, 0.3545], ["O", 0.0433, 0.3564, 0.6867], ["Mg", 0.6875, 0.1308, 0.4871], ["O", 0.8409, 0.5865, 0.8323], ["N", 0.7416, 0.8863, 0.5836], ["Mg", 0.8491, 0.4988, 0.5051], ["O", 0.9854, 0.9172, 0.7887], ["O", 0.8347, 0.1413, 0.3269], ["Mg", 0.651, 0.3747, 0.2305], ["Mg", 0.4342, 0.4578, 0.3306], ["N", 0.943, 0.6172, 0.3429], ["O", 0.398, 0.292, 0.4808], ["Mg", 0.3565, 0.3241, 0.8398], ["Mg", 0.2537, 0.3143, 0.5217], ["Mg", 0.987, 0.4598, 0.736], ["N", 0.0128, 0.639, 0.4602], ["Mg", 0.7322, 0.5335, 0.6159], ["Mg", 0.8712, 0.1395, 0.6933], ["Mg", 0.4829, 0.1774, 0.3206], ["Mg", 0.6704, 0.6438, 0.2436], ["O", 0.7039, 0.9243, 0.7019], ["Mg", 0.5524, 0.8981, 0.7485], ["O", 0.3693, 0.1595, 0.8484], ["Mg", 0.8026, 0.7797, 0.5329], ["Mg", 0.9336, 0.0103, 0.4412], ["O", 0.599, 0.8373, 0.3965], ["O", 0.0293, 0.4704, 0.2605], ["Mg", 0.2279, 0.6886, 0.7945], ["O", 0.79, 0.0312, 0.4789], ["O", 0.6317, 0.6273, 0.6397], ["O", 0.1838, 0.8326, 0.2623], ["O", 0.5832, 0.3585, 0.5863], ["O", 0.5699, 0.0146, 0.8055], ["Mg", 0.7205, 0.6653, 0.8193], ["Mg", 0.9975, 0.3569, 0.5283], ["Mg", 0.5158, 0.4202, 0.42], ["O", 0.7987, 0.3044, 0.5252], ["O", 0.6867, 0.7953, 0.2867], ["Mg", 0.8347, 0.9857, 0.2768], ["O", 0.3572, 0.1375, 0.2536], ["Mg", 0.3536, 0.2282, 0.7201], ["O", 0.4225, 0.2785, 0.3652], ["Mg", 0.3783, 0.6897, 0.6776], ["Mg", 0.8106, 0.9212, 0.7688], ["O", 0.9995, 0.9892, 0.3005], ["N", 0.3866, 0.7623, 0.4959], ["N", 0.1978, 0.336, 0.8783], ["O", 0.7465, 0.6423, 0.7433], ["O", 0.3665, 0.6783, 0.8395], ["Mg", 0.6283, 0.0214, 0.3721], ["O", 0.5365, 0.4898, 0.8174], ["O", 0.2298, 0.0273, 0.7011], ["O", 0.8002, 0.0855, 0.2246], ["Mg", 0.0631, 0.2658, 0.816], ["Mg", 0.0808, 0.6017, 0.3925], ["O", 0.411, 0.4806, 0.5581], ["Mg", 0.5087, 0.8057, 0.2823], ["O", 0.851, 0.4789, 0.6614], ["O", 0.2984, 0.3243, 0.6675], ["Mg", 0.176, 0.0051, 0.2798], ["Mg", 0.4623, 0.6098, 0.7975], ["O", 0.3905, 0.619, 0.3117], ["O", 0.6473, 0.7974, 0.811], ["Mg", 0.8055, 0.8377, 0.6496], ["Mg", 0.4113, 0.0156, 0.8433], ["Mg", 0.5615, 0.5384, 0.705], ["O", 0.8039, 0.5766, 0.2424], ["Mg", 0.1736, 0.3716, 0.4176], ["O", 0.2778, 0.7506, 0.3861], ["O", 0.1989, 0.8845, 0.5795], ["Mg", 0.2238, 0.3863, 0.7242], ["O", 0.0917, 0.6089, 0.8811], ["O", 0.4044, 0.5708, 0.7262], ["O", 0.5239, 0.4489, 0.2565], ["O", 0.6999, 0.3142, 0.3022], ["Mg", 0.9004, 0.3633, 0.3261], ["O", 0.7164, 0.1698, 0.6484], ["Mg", 0.5378, 0.8555, 0.8552], ["O", 0.7897, 0.3472, 0.765], ["Mg", 0.9565, 0.3927, 0.6243], ["Mg", 0.3889, 0.5724, 0.4894], ["O", 0.8592, 0.2748, 0.8641], ["Mg", 0.4011, 0.9838, 0.2337], ["O", 0.2584, 0.9954, 0.4639], ["O", 0.217, 0.3172, 0.2916], ["Mg", 0.6526, 0.2279, 0.5807], ["Mg", 0.8877, 0.0544, 0.5487], ["Mg", 0.0092, 0.7533, 0.805], ["O", 0.356, 0.797, 0.7311], ["Mg", 0.1294, 0.972, 0.635], ["Mg", 0.1956, 0.4822, 0.2997], ["O", 0.6855, 0.4626, 0.4609], ["O", 0.6439, 0.5624, 0.3633], ["O", 0.8901, 0.1288, 0.7713], ["Mg", 0.1678, 0.6172, 0.5024], ["Mg", 0.116, 0.2307, 0.6302], ["Mg", 0.0787, 0.062, 0.7319], ["O", 0.99, 0.9445, 0.5064], ["Mg", 0.2106, 0.5219, 0.8754], ["O", 0.9801, 0.2379, 0.585], ["Mg", 0.6044, 0.8412, 0.4751], ["O", 0.3852, 0.5029, 0.4108], ["O", 0.096, 0.4682, 0.7982], ["Mg", 0.3369, 0.2983, 0.2421], ["O", 0.5551, 0.3503, 0.7169], ["O", 0.4505, 0.7961, 0.6166], ["Mg", 0.189, 0.0187, 0.5321], ["O", 0.0968, 0.1644, 0.4053], ["Mg", 0.6732, 0.4405, 0.7809], ["Mg", 0.0537, 0.8368, 0.4579], ["O", 0.2211, 0.8795, 0.8094], ["O", 0.9878, 0.0522, 0.6678], ["Mg", 0.2294, 0.8694, 0.7308], ["Mg", 0.7559, 0.1766, 0.8027], ["N", 0.2125, 0.2329, 0.7741], ["Mg", 0.3817, 0.8748, 0.5604], ["O", 0.0786, 0.4253, 0.3636], ["O", 0.9583, 0.7833, 0.6453], ["Mg", 0.6912, 0.1373, 0.2715], ["Mg", 0.2593, 0.1293, 0.4032], ["Mg", 0.7038, 0.7605, 0.3641], ["Mg", 0.6426, 0.9592, 0.6294], ["Mg", 0.2914, 0.8655, 0.3292], ["Mg", 0.8262, 0.6053, 0.4132], ["O", 0.474, 0.9479, 0.9008], ["O", 0.83, 0.6253, 0.5539], ["Mg", 0.4047, 0.6778, 0.3843], ["Mg", 0.4043, 0.3397, 0.6069], ["Mg", 0.6972, 0.3061, 0.6941], ["Mg", 0.902, 0.6549, 0.7021], ["Mg", 0.0053, 0.6476, 0.2645], ["O", 0.8893, 0.8246, 0.407], ["Mg", 0.745, 0.5086, 0.3165], ["O", 0.5491, 0.0769, 0.4308], ["O", 0.0582, 0.6713, 0.7438], ["O", 0.2142, 0.1683, 0.5786], ["Mg", 0.5466, 0.6899, 0.5819], ["N", 0.503, 0.9921, 0.3077], ["Mg", 0.4598, 0.1537, 0.4802], ["H", 0.4115, 0.7705, 0.1888], ["H", 0.6451, 0.1704, 0.1804], ["H", 0.0116, 0.4224, 0.2279], ["H", 0.7628, 0.0472, 0.1914], ["H", 0.4149, 0.9031, 0.9299], ["H", 0.8442, 0.2468, 0.8995], ["H", 0.1813, 0.2942, 0.9141], ["H", 0.0811, 0.6542, 0.9111]]}, "structure_after_r2scan": {"lattice_angstrom": [[10.97, 0.0, 0.0], [-5.485, 9.5, 0.0], [0.0, 0.0, 25.999]], "sites_fractional": [["W", 0.1062, 0.5569, 0.0528], ["S", 0.7741, 0.2253, 0.9926], ["S", 0.7769, 0.2257, 0.1119], ["W", 0.2743, 0.8927, 0.053], ["S", 0.9397, 0.5583, 0.9927], ["S", 0.9415, 0.5586, 0.1138], ["W", 0.1083, 0.0591, 0.0537], ["S", 0.7745, 0.7246, 0.9926], ["S", 0.7748, 0.7264, 0.114], ["W", 0.2745, 0.3929, 0.0536], ["S", 0.9431, 0.0591, 0.9923], ["S", 0.9417, 0.0592, 0.1136], ["W", 0.4426, 0.7253, 0.0529], ["S", 0.1092, 0.3925, 0.9924], ["S", 0.1073, 0.3922, 0.114], ["W", 0.4413, 0.226, 0.0548], ["S", 0.1077, 0.8927, 0.9927], ["S", 0.1081, 0.892, 0.1139], ["W", 0.6076, 0.5595, 0.0535], ["S", 0.2762, 0.2259, 0.9939], ["S", 0.274, 0.2266, 0.115], ["W", 0.7759, 0.8924, 0.0529], ["S", 0.4406, 0.5577, 0.9924], ["S", 0.4413, 0.56, 0.1141], ["W", 0.6067, 0.0578, 0.0529], ["S", 0.2747, 0.7247, 0.9931], ["S", 0.2733, 0.7237, 0.1124], ["W", 0.7746, 0.3927, 0.0532], ["S", 0.441, 0.062, 0.9934], ["S", 0.439, 0.056, 0.1138], ["W", 0.9414, 0.7255, 0.0534], ["S", 0.6065, 0.3916, 0.9934], ["S", 0.6095, 0.3946, 0.1144], ["W", 0.9432, 0.2259, 0.0528], ["S", 0.6098, 0.8925, 0.9926], ["S", 0.6091, 0.8916, 0.1126], ["Mg", 0.1985, 0.055, 0.8195], ["O", 0.4503, 0.8609, 0.2102], ["O", 0.048, 0.5601, 0.5702], ["O", 0.6119, 0.6988, 0.5004], ["Mg", 0.054, 0.2024, 0.3298], ["Mg", 0.5805, 0.499, 0.5196], ["Mg", 0.0187, 0.7205, 0.5837], ["Mg", 0.3499, 0.9023, 0.4469], ["Mg", 0.9513, 0.4809, 0.8453], ["N", 0.1667, 0.4434, 0.4903], ["O", 0.6039, 0.2059, 0.2077], ["Mg", 0.006, 0.869, 0.3465], ["O", 0.5241, 0.0956, 0.5416], ["O", 0.2103, 0.0023, 0.3525], ["O", 0.0513, 0.3669, 0.69], ["Mg", 0.6859, 0.1496, 0.4879], ["O", 0.8709, 0.6034, 0.8403], ["N", 0.7472, 0.9019, 0.5864], ["Mg", 0.8499, 0.523, 0.5018], ["O", 0.9999, 0.9258, 0.791], ["O", 0.8586, 0.1811, 0.3134], ["Mg", 0.6516, 0.3982, 0.2297], ["Mg", 0.4352, 0.4843, 0.3293], ["N", 0.9499, 0.6537, 0.3417], ["O", 0.4007, 0.3164, 0.4775], ["Mg", 0.3761, 0.3303, 0.8437], ["Mg", 0.2587, 0.3374, 0.5205], ["Mg", 0.0094, 0.4737, 0.7406], ["N", 0.0182, 0.6674, 0.4606], ["Mg", 0.7345, 0.555, 0.6168], ["Mg", 0.8858, 0.1544, 0.6977], ["Mg", 0.4847, 0.2036, 0.3189], ["Mg", 0.6737, 0.6678, 0.2459], ["O", 0.685, 0.8923, 0.7068], ["Mg", 0.5797, 0.9848, 0.7361], ["O", 0.3676, 0.1556, 0.8593], ["Mg", 0.8024, 0.8011, 0.5324], ["Mg", 0.9354, 0.0378, 0.4421], ["O", 0.5976, 0.8599, 0.3964], ["O", 0.0369, 0.5032, 0.2587], ["Mg", 0.2673, 0.7085, 0.7909], ["O", 0.7894, 0.0518, 0.4812], ["O", 0.6178, 0.6325, 0.6433], ["O", 0.192, 0.8592, 0.2589], ["O", 0.5811, 0.3857, 0.5851], ["O", 0.5924, 0.0379, 0.8083], ["Mg", 0.7424, 0.6712, 0.8479], ["Mg", 0.9941, 0.3743, 0.5314], ["Mg", 0.5183, 0.4457, 0.4178], ["O", 0.7978, 0.3287, 0.5222], ["O", 0.6901, 0.8231, 0.2858], ["Mg", 0.8388, 0.0125, 0.2712], ["O", 0.361, 0.1633, 0.2514], ["Mg", 0.3589, 0.2367, 0.7213], ["O", 0.4247, 0.3053, 0.3625], ["Mg", 0.4667, 0.7342, 0.6891], ["Mg", 0.8077, 0.9022, 0.7728], ["O", 0.0035, 0.0139, 0.2956], ["N", 0.3858, 0.7839, 0.4987], ["N", 0.2202, 0.351, 0.8821], ["O", 0.7613, 0.6504, 0.7474], ["O", 0.3946, 0.696, 0.8404], ["Mg", 0.6004, 0.0301, 0.374], ["O", 0.5637, 0.5004, 0.8314], ["O", 0.2313, 0.0349, 0.7039], ["O", 0.7549, 0.0658, 0.2174], ["Mg", 0.0798, 0.2733, 0.8203], ["Mg", 0.0831, 0.6309, 0.3916], ["O", 0.4133, 0.5062, 0.5561], ["Mg", 0.5121, 0.8329, 0.2788], ["O", 0.8404, 0.474, 0.6606], ["O", 0.3044, 0.3391, 0.6713], ["Mg", 0.1799, 0.0281, 0.2775], ["Mg", 0.5058, 0.6316, 0.805], ["O", 0.3934, 0.6479, 0.3093], ["O", 0.6859, 0.8062, 0.8311], ["Mg", 0.7981, 0.8406, 0.6529], ["Mg", 0.4218, 0.022, 0.846], ["Mg", 0.5757, 0.5441, 0.7108], ["O", 0.8067, 0.5997, 0.2403], ["Mg", 0.1701, 0.3946, 0.4173], ["O", 0.2824, 0.7794, 0.386], ["O", 0.1952, 0.9055, 0.5821], ["Mg", 0.2431, 0.409, 0.7311], ["O", 0.1117, 0.6067, 0.8881], ["O", 0.429, 0.5818, 0.7366], ["O", 0.5244, 0.4741, 0.2527], ["O", 0.7034, 0.339, 0.3002], ["Mg", 0.9071, 0.3858, 0.3226], ["O", 0.6926, 0.1381, 0.6806], ["Mg", 0.5646, 0.876, 0.8537], ["O", 0.817, 0.3699, 0.7733], ["Mg", 0.9834, 0.4294, 0.6288], ["Mg", 0.3875, 0.5952, 0.4892], ["O", 0.9058, 0.2862, 0.8642], ["Mg", 0.4043, 0.0097, 0.2321], ["O", 0.2558, 0.019, 0.466], ["O", 0.2207, 0.3459, 0.2901], ["Mg", 0.6538, 0.2654, 0.5758], ["Mg", 0.8906, 0.0729, 0.5514], ["Mg", 0.0226, 0.7627, 0.8025], ["O", 0.3876, 0.8281, 0.7316], ["Mg", 0.1178, 0.9761, 0.6412], ["Mg", 0.1985, 0.5098, 0.2989], ["O", 0.6893, 0.4915, 0.458], ["O", 0.6458, 0.5897, 0.3598], ["O", 0.9018, 0.1254, 0.7723], ["Mg", 0.1667, 0.636, 0.5037], ["Mg", 0.1188, 0.2489, 0.6336], ["Mg", 0.0784, 0.0769, 0.738], ["O", 0.9894, 0.9677, 0.5071], ["Mg", 0.2376, 0.5365, 0.8719], ["O", 0.9673, 0.2551, 0.5911], ["Mg", 0.6021, 0.8626, 0.4751], ["O", 0.383, 0.5256, 0.409], ["O", 0.1293, 0.484, 0.7982], ["Mg", 0.3388, 0.3225, 0.2424], ["O", 0.5636, 0.3569, 0.7268], ["O", 0.4601, 0.8148, 0.621], ["Mg", 0.1853, 0.0406, 0.5357], ["O", 0.096, 0.1875, 0.4029], ["Mg", 0.6977, 0.4668, 0.7881], ["Mg", 0.0542, 0.8638, 0.4587], ["O", 0.2361, 0.8839, 0.8096], ["O", 0.9943, 0.0632, 0.6703], ["Mg", 0.2431, 0.8785, 0.7296], ["Mg", 0.7832, 0.1902, 0.8063], ["N", 0.2278, 0.2433, 0.7787], ["Mg", 0.3831, 0.8916, 0.5658], ["O", 0.0827, 0.4567, 0.3627], ["O", 0.9465, 0.7811, 0.6458], ["Mg", 0.6928, 0.1604, 0.2698], ["Mg", 0.2634, 0.1578, 0.4028], ["Mg", 0.7058, 0.7883, 0.363], ["Mg", 0.6494, 0.9742, 0.6313], ["Mg", 0.2919, 0.89, 0.3283], ["Mg", 0.8301, 0.6366, 0.4117], ["O", 0.4715, 0.9364, 0.9031], ["O", 0.8248, 0.6423, 0.5527], ["Mg", 0.4042, 0.7008, 0.3827], ["Mg", 0.4085, 0.3769, 0.6087], ["Mg", 0.7066, 0.3153, 0.7042], ["Mg", 0.9079, 0.6566, 0.7028], ["Mg", 0.0098, 0.677, 0.264], ["O", 0.8905, 0.8539, 0.4064], ["Mg", 0.7528, 0.5344, 0.316], ["O", 0.5415, 0.094, 0.4336], ["O", 0.0716, 0.6796, 0.7414], ["O", 0.2146, 0.1998, 0.5774], ["Mg", 0.5442, 0.7098, 0.5818], ["N", 0.504, 0.0171, 0.3058], ["Mg", 0.4541, 0.1722, 0.4826], ["H", 0.3696, 0.7804, 0.1957], ["H", 0.6579, 0.1907, 0.1818], ["H", 0.0202, 0.4584, 0.2255], ["H", 0.6803, 0.9961, 0.1963], ["H", 0.392, 0.8528, 0.9166], ["H", 0.911, 0.2622, 0.8994], ["H", 0.2039, 0.2988, 0.9159], ["H", 0.1224, 0.693, 0.9016]]}, "definitions": "The barrier for holes is the channel's valence edge less the insulator's, and that for electrons is the insulator's conduction edge less the channel's. By our own rule, the glass's valence edge passes over one filled level for every 20 anions, which in oxides usually puts it 0.2 to 0.7 eV under the highest, and with nitrogen can put it further. Its conduction edge passes over up to as many empty levels that are spread over fewer than ten atoms.", "run_times": ["r²SCAN and HSE06 on the channel in our DFT code, 2 runs (3 to 12 atoms): 22 to 28 s each on 16 vCPUs (AMD EPYC, Intel Xeon).", "melt, quench and vibrations of the glass with PET-MAD, 6 runs (133 atoms): 2,557 to 3,021 s each on 4 vCPUs (AMD EPYC).", "r²SCAN relaxation of the glass in our DFT code, 6 runs (133 atoms): 213 to 528 s each on 16 vCPUs (AMD EPYC).", "levels of the glass in our DFT code, once with HSE06 and twice with dielectric-dependent PBE0, 6 runs (133 atoms): 305 to 602 s each on 16 vCPUs (AMD EPYC).", "melt and quench of the film with PET-MAD, 16 runs (160 atoms): 2,472 to 3,070 s each on 4 vCPUs (AMD EPYC).", "relaxation of the sheet on the film with PET-MAD and D3, 16 runs (196 atoms): 416 to 879 s each on 4 vCPUs (AMD EPYC).", "r²SCAN+rVV10 relaxation of the stack in our DFT code, 16 runs (196 atoms): 78 to 167 s each on 16 vCPUs (AMD EPYC, Intel Xeon)."]}